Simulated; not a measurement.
{"formula": "Y6CP2Se3", "space_group": "C2/m", "property": "orbital make-up of the electronic states", "method": {"name": "r²SCAN, with Löwdin's projections of the states", "program": "our DFT code", "known_error": "In our tests on 61 crystals, our DFT code and VASP agreed within 0.05 eV on a centre and 1 point on a share nine times in ten, but another choice of orbitals often changes a share by 10 to 60% of itself, and typically moves a centre by 0.1 eV, or by 0.3 for an early metal's d and 0.7 for a metal's p."}, "notes": ["Our DFT code projects the states on free atoms' orbitals, made orthogonal by Löwdin's method, and our own script averages over energy, so counts and shares are approximate.", "A shell's centre is the mean energy of the middle 80% of its filled states, over all its element's atoms, and its marks are the means around their 10% and 90% points. Its count includes its share of the bonds, so a formally empty shell has one too.", "Energies are from the Fermi level, and states are counted down to −17 eV. A shell may have gaps between its marks, so its centre is a mean and needn't be a level. Weight in a distant band can pull a mark far out, and the centre too.", "Densities of states are of both spins, and are converged to about 5%, except beside narrow peaks and in dips. Those at the Fermi level are averaged over about 0.1 eV, so beside a steep edge they take in its tail.", "The rest of the states lies in shells that aren't named, such as most elements' outer s, or in no orbital, as between the atoms. Most metals' empty p shells aren't projected on, so their neighbours' counts and shares take in part of that weight.", "The d shell of Y is wide enough to take in part of the neighbours' states, so its weight in the filled states and at the Fermi level can be too high.", "These states are calculated without spin–orbit coupling, which would split Se 4p."], "values": {"filled_shells": {"Y 4d": {"electrons_per_atom": 2.0, "centre_eV": null, "lower_mark_eV": null, "upper_mark_eV": -0.8}, "C 2p": {"electrons_per_atom": 3.4, "centre_eV": -2.12, "lower_mark_eV": -2.9, "upper_mark_eV": -1.8}, "P 3p": {"electrons_per_atom": 4.0, "centre_eV": -3.27, "lower_mark_eV": -4.6, "upper_mark_eV": -2.4}, "Se 4p": {"electrons_per_atom": 4.7, "centre_eV": -4.48, "lower_mark_eV": -5.6, "upper_mark_eV": -3.1}}, "states_at_the_fermi_level_per_eV_per_atom": 0.3, "mean_states_per_eV_per_atom_in_ranges_from_the_fermi_level": {"−1.5 to 0 eV": 0.11, "−0.3 to 0 eV": 0.25, "0 to 0.3 eV": 0.32, "0 to 1.5 eV": 0.38}, "shares_at_the_fermi_level_percent": {"Y 4d": 84, "Se 4p": 6, "P 3p": 4, "C 2p": 2, "the rest": 5}, "states_at_the_fermi_level_per_eV_per_atom_of_its_element": {"Y 4d": 0.51, "C 2p": 0.072, "P 3p": 0.069, "Se 4p": 0.069}}, "structure": {"cell": {"a": 17.482, "b": 3.939, "c": 8.072, "beta": 104.48}, "sites": [["Y", "4i", 0.1486, 0, 0.0839], ["Y", "4i", 0.1691, 0, 0.5736], ["Y", "4i", 0.4983, 0, 0.7864], ["C", "2a", 0, 0, 0], ["P", "4i", 0.3343, 0, 0.6681], ["Se", "2c", 0, 0, 0.5], ["Se", "4i", 0.3304, 0, 0.1639]], "relaxed_in": "r²SCAN", "starting_structure": "a calculated one from the Alexandria database"}, "ground_state": {"method": "r²SCAN", "program": "our DFT code", "energy_above_hull_meV_per_atom": 7, "magnetic_order": "none"}, "notes_on_the_results": {"notes": ["Part of Y 4d lies far down, among the s bands, which pull its lower mark down to −9.9 eV, and can pull its centre too, which comes out at −3.69 eV, so neither is given as a value.", "Within 1.5 eV of the Fermi level the density of states, per eV and atom and averaged over about 0.1 eV, is highest (0.55) at the upper end of that range. Unaveraged, it is under 0.002, as in a gap or a very light band, from about −1.47 to −1.27 eV."]}, "run_times": {"this_property": ["Our DFT code, r²SCAN single point with density of states (12 atoms, 405 k-points, 2,601-point k-mesh for the density of states): 97 s on 16 vCPUs (AMD EPYC)."]}}